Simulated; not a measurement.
{"formula": "Sr8GaGe2", "space_group": "C2/m", "property": "electric field gradients and quadrupole couplings", "method": {"name": "r²SCAN", "program": "dft", "known_error": "In our tests on 74 crystals, none a known magnet or with a U, 83 quadrupole couplings lay typically 10% from the measured ones, but small ones can be far off, and in four salts with nearly degenerate d orbitals Fe's Mössbauer splittings were mostly 1.6 to 3 times too large."}, "notes": ["The gradients are for atoms at rest. Vzz is the tensor's principal value of largest size. A coupling is the size of eQVzz/h, for the isotope's tabulated quadrupole moment Q (Stone, IAEA, INDC(NDS)-0833, 2021). A site's number counts its element's sites in the structure's order.", "The gradients are those of the magnetic state, whose order, uneven filling of the orbitals or slight distortion can give a site a gradient or an asymmetry that the structure's symmetry forbids. Where it makes a site's atoms differ, the largest is given. An NQR line leaves out the hyperfine field of that order, which would split it."], "caution": "Some of these results are doubtful; see the notes after them.", "values": {"sites": {"Sr1": {"Vzz_1e21_V_per_m2": -3.44, "asymmetry": 0.22, "isotope": "87Sr", "quadrupole_coupling_size_MHz": 25.4, "highest_NQR_line_MHz": 4.21}, "Sr2": {"Vzz_1e21_V_per_m2": -2.32, "asymmetry": 0.01, "isotope": "87Sr", "quadrupole_coupling_size_MHz": 17.1, "highest_NQR_line_MHz": 2.85}, "Sr3": {"Vzz_1e21_V_per_m2": 2.37, "asymmetry": 0.24, "isotope": "87Sr", "quadrupole_coupling_size_MHz": 17.5, "highest_NQR_line_MHz": 2.9}, "Sr4": {"Vzz_1e21_V_per_m2": 3.75, "asymmetry": 0.33, "isotope": "87Sr", "quadrupole_coupling_size_MHz": 27.7, "highest_NQR_line_MHz": 4.57}, "Ga": {"Vzz_1e21_V_per_m2": 4.57, "asymmetry": 0.72, "Vzz_axis": "at 79° to its shortest bond (to Sr)", "isotope": "69Ga", "quadrupole_coupling_size_MHz": 18.9, "highest_NQR_line_MHz": 10.2}, "Ge": {"Vzz_1e21_V_per_m2": 1.89, "asymmetry": 0.6, "isotope": "73Ge", "quadrupole_coupling_size_MHz": 8.95, "highest_NQR_line_MHz": 1.45}}}, "structure": {"cell": {"a": 20.464, "b": 5.46, "c": 7.59, "beta": 103.16}, "sites": [["Sr", "4i", 0.0903, 0, 0.4381], ["Sr", "4i", 0.1653, 0, 0.9646], ["Sr", "4i", 0.2885, 0, 0.6762], ["Sr", "4i", 0.4609, 0, 0.1984], ["Ga", "2a", 0, 0, 0], ["Ge", "4i", 0.3063, 0, 0.273]], "relaxed_in": "r²SCAN", "starting_structure": "a calculated one from the Alexandria database"}, "ground_state": {"method": "r²SCAN", "program": "dft", "energy_above_hull_meV_per_atom": 78, "magnetic_order": "antiferromagnetic", "kind_of_order_is_decided_in_this_method": false}, "notes_on_the_results": {"notes": ["By Löwdin's projections, Ga's p orbital along the axis of Vzz holds 0.80 electrons, and the two across it 0.89 each on average. These counts move charge from anions to cations, so they compare only between sites with like neighbours, and to about 0.03 electron. In our tests an imbalance of under 0.2 electron followed the gradient poorly.", "At Sr1, Sr2, Sr3, Sr4 and Ge, a coarser mesh of k-points may change the gradient by up to a quarter, or by 0.04 × 10²¹ V/m² where it is small.", "The remaining notes are on the crystal's structure and ground state.", "The magnetic order is undecided, since the lowest states are too close to rank with confidence. DFT often gives a metal weak moments that the real one lacks, so this one's may not be real."]}, "run_times": {"this_property": ["r²SCAN single point with electric field gradients, 2 runs (22 atoms, spin-polarised): 3.4 min (120 k-points) and 4.5 min (224 k-points) on 16 vCPUs (Intel Xeon).", "r²SCAN single point (22 atoms, 120 k-points, spin-polarised): 4.3 min on 16 vCPUs (Intel Xeon).", "Together these used 3.2 vCPU-hours."]}}